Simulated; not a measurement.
{"title": "On GaF₃(01-12) at its fivefold site, AlCl₂(CH₃) hands one Cl to one Ga atom, and leaves with one of the surface's halogen atoms", "sort": "barrier of a ligand exchange", "process": "A model of a step in thermal atomic layer etching. Materials and reagents are varied systematically, so this pair needn't be a known or workable etch.", "equation": "F* + AlCl₂(CH₃) → Cl* + AlFCl(CH₃)", "notation": "A star marks what is bound to the surface. Each gas is the one written molecule, though some would condense or form dimers, as those of Al and Ga do strongly.", "surface": "GaF₃(01-12) at its fivefold site. The reacting atom is one of the top Ga atoms, chosen for its low coordination. It starts with 5 F as neighbours, of which no F is terminal. Only paths that hand the ligand to that atom were searched.", "series": [{"series": "On fluorides and fluorinated surfaces, AlCl₂(CH₃) hands one Cl to a metal atom, and leaves with one of the surface's halogen atoms", "what_changes": "the surface", "here": "GaF₃(01-12) at its fivefold site"}, {"series": "On surfaces of GaF₃, AlCl₂(CH₃) hands one Cl to a metal atom, and leaves with one of the surface's halogen atoms", "what_changes": "the face or the site", "here": "GaF₃(01-12) at its fivefold site"}, {"series": "On the fivefold site of the (01-12) face of a trifluoride of corner-sharing octahedra, AlCl₂(CH₃) hands one Cl to a metal atom, and leaves with one of the surface's halogen atoms", "what_changes": "the compound", "here": "GaF₃"}, {"series": "On GaF₃(01-12) at its fivefold site, a reagent hands one Cl to one Ga atom, and leaves with one of the surface's halogen atoms", "what_changes": "the reagent", "here": "AlCl₂(CH₃)"}, {"series": "On GaF₃(01-12) at its fivefold site, a compound of Al hands one Cl to one Ga atom, and leaves with one of the surface's halogen atoms", "what_changes": "the ligands that stay", "here": "AlCl₂(CH₃)"}], "method": {"slab": "The slab was cut from the crystal, at r²SCAN+rVV10's lattice, as a stoichiometric and nonpolar one whose ending the learned potential PET-MAD chose. Both its sides were relaxed in r²SCAN+rVV10 before its lowest atoms were held. For this record DFT relaxed all but the 56 held atoms of the slab's 192 (Ga₄₈F₁₄₄), in a periodic cell of 14.21 by 14.21 Å at 86° (2.01 nm²) that is 27.5 Å high.", "dft": "Plane-wave PAW DFT, with a cutoff of 570 eV (around which the plane waves fade out), the Γ point alone, Gaussian smearing of 0.02 eV and a dipole correction. Each gas is one molecule in a box, at the same cutoff. Structures were converged on r²SCAN+rVV10's own forces, to 0.03 eV/Å unless a doubt says otherwise, by our optimiser, in which a learned potential only chooses the next point. Each energy is then a single point with a search for lower electronic states, magnetic ones included. The values in HSE06-D3(BJ), rev-vdW-DF2, RPBE and ωB97M-V are such single points on r²SCAN+rVV10's structures, and not those methods' own minima or saddles. RPBE has no dispersion term, so can put a state that dispersion binds, as it does a large adsorbed molecule, far too high.", "search": "Paths were searched with the potential PET-MAD (PET-MAD-S 1.6, learned from r²SCAN without spin), with D3(BJ) added. From 32 choices of reacting atoms it relaxed 282 poses with the bonds half made, tried to climb from 62 of them to saddles, and drove the bonds from 20 other starts, and found 36 paths, repeats included. The choices were of these sorts: Al goes to a terminal F that isn't bonded to that Ga atom; Al goes to a bridging F of the same Ga atom; Al goes to a bridging F that isn't bonded to that Ga atom. 3 of the lowest paths were then tried in the DFT run that was kept. The record gives one that runs downhill from the gas if there is one, and otherwise the lowest, preferring those without side reactions. Each saddle has a negative curvature in DFT, and was followed down on both sides. A lower path, or another reaction altogether, may exist. Any barrier between the gas and the path's start wasn't searched for in DFT. Where a path's products lie above its saddle, it was ranked mostly by their energy in the potential. The potential also searched for deeper bound states, from about 30 starts in which the ligand had already passed.", "zero_point_terms": "They are harmonic, from the vibrations of 15 atoms at and around the reacting bonds, with all the others held.", "warnings": "The optimiser's points go through the program's interface for dynamics, which can warn of a trajectory's energy whenever the search jumps to an unrelated structure. A real change of electronic state at a given structure shows against its single point, and is then listed as a doubt."}, "known_errors": ["This sort missed our check against the temperatures at which chlorosilanes begin to exchange Cl for F on fluoride powders, which tests only an order. Over 14 cases, the path's highest point over the free reagent in r²SCAN+rVV10 put 16 of 22 like pairs (73%) in the measured order, where the mark was 75% and chance gives 50%. No other reagent or sort of surface was tested. Si(CH₃)₄, which doesn't react, lay above SiCl₄ on 5 of the 5 fluorides that have both values, where the mark was 5 of 6. No single step's measured barrier was found.", "A search with twice the effort and another seed led DFT to a highest saddle or a product over 0.1 eV lower in 8 of 28 repeated cases (by up to 1.19 eV), and to another sort of outcome in 3. On bare oxides alone, it found a lower one in 4 of 7. A finer k-mesh changed 14 cases' energies by 0.003 eV on average (0.4% of their mean size), and by at most 0.01.", "Molecules and crystals passed our check of the changes between like cases, against measured or tabulated enthalpies, which include the vibrations that these energies lack. r²SCAN+rVV10's mean errors, with their shares of the enthalpies' mean size, were 0.17 eV (5%) for 19 sublimations of halides, 0.10 eV (9%) for 13 gaseous dimers and adducts, 0.31 eV (33%) for 9 gas reactions that each exchange two to four F for Cl (half of it from InF₃ alone) and 0.33 eV (35%) for 4 reactions that form gaseous acetylacetonates. In the first two groups its values mostly lie above the enthalpies. On r²SCAN+rVV10's structures the four shares were 4, 8, 50 and 52% in HSE06-D3(BJ); 11, 10, 39 and 46% in rev-vdW-DF2; 43, 42, 41 and 53% in RPBE; 4, 5, 35 and 24% in ωB97M-V.", "Energies are electronic ones, extrapolated to no smearing, with no zero-point, thermal or entropy terms and no spin–orbit coupling. They hold for this slab and coverage, and the slab's size wasn't varied for this case."], "doubts": ["Some of these results are doubtful; see the notes after them."], "reacting_bonds": {"site_and_mechanism": "Al goes to a terminal F that isn't bonded to that Ga atom", "bonds_to_form": ["Cl194–Ga44", "Al193–F183"], "bonds_to_break": ["Al193–Cl194"]}, "outcome": "One saddle was found on the path. This path's largest rise is from the adsorbed complex to the products apart. Off this path, a larger rise is the leaving molecule's desorption (with any later settling of the surface), after the exchange, from the most strongly bound state that a separate search found.", "values": [{"quantity": "barrier", "definition": "The energy of the saddle less that of the adsorbed complex. The path itself starts 0.24 eV above the latter, and no barrier between those two was calculated.", "eV": {"r²SCAN+rVV10": 1.14, "HSE06-D3(BJ)": 1.05, "rev-vdW-DF2": 0.93, "RPBE": 0.67, "ωB97M-V": 1.02}, "agreement": "The slab's 4 methods with dispersion span 0.21 eV, or 18% of r²SCAN+rVV10's value.", "zero_point_term_to_add_eV": {"r²SCAN+rVV10": -0.02}}, {"quantity": "saddle's energy from the gas", "definition": "The energy of the saddle less that of the reactants apart. It's negative where the saddle lies below the gas's level.", "eV": {"r²SCAN+rVV10": -1.37, "HSE06-D3(BJ)": -1.23, "rev-vdW-DF2": -1.11, "RPBE": -0.11, "ωB97M-V": -1.36}, "agreement": "The slab's 4 methods with dispersion agree on the sign, and span 0.26 eV, or 19% of r²SCAN+rVV10's value. RPBE, without dispersion, has the same sign as r²SCAN+rVV10.", "zero_point_term_to_add_eV": {"r²SCAN+rVV10": 0.04}}, {"quantity": "reverse barrier", "definition": "The energy of the saddle less that of the path's end.", "eV": {"r²SCAN+rVV10": 1.01, "HSE06-D3(BJ)": 0.88, "rev-vdW-DF2": 0.81, "RPBE": 0.49, "ωB97M-V": 0.94}, "agreement": "The slab's 4 methods with dispersion span 0.20 eV, or 20% of r²SCAN+rVV10's value.", "zero_point_term_to_add_eV": {"r²SCAN+rVV10": -0.02}}, {"quantity": "largest rise", "definition": "Each method's own largest rise from one state to a later one, between the reactants and the products, among the path's states that it calculated. In r²SCAN+rVV10 it's from the adsorbed complex to the products apart.", "eV": {"r²SCAN+rVV10": 2.05, "HSE06-D3(BJ)": 1.8, "rev-vdW-DF2": 1.54, "RPBE": 0.67, "ωB97M-V": 1.88}, "agreement": "The slab's 4 methods with dispersion span 0.51 eV, or 25% of r²SCAN+rVV10's value.", "zero_point_term_to_add_eV": {"r²SCAN+rVV10": -0.06}}, {"quantity": "adsorption energy", "definition": "The energy of the adsorbed complex less that of the reactants apart. It's negative where the gas binds. That state is a chemically bound adduct, with Al193–F177 formed. Only places near the reacting sites were searched.", "eV": {"r²SCAN+rVV10": -2.51, "HSE06-D3(BJ)": -2.28, "rev-vdW-DF2": -2.04, "RPBE": -0.78, "ωB97M-V": -2.38}, "agreement": "The slab's 4 methods with dispersion agree on the sign, and span 0.47 eV, or 19% of r²SCAN+rVV10's value. RPBE, without dispersion, has the same sign as r²SCAN+rVV10.", "zero_point_term_to_add_eV": {"r²SCAN+rVV10": 0.06}}, {"quantity": "reaction energy", "definition": "The energy of the products apart less that of the reactants apart. It's negative where the step releases energy. The surface after was relaxed from this path's end, and may not be in its lowest form.", "eV": {"r²SCAN+rVV10": -0.45, "HSE06-D3(BJ)": -0.48, "rev-vdW-DF2": -0.5, "RPBE": -0.35, "ωB97M-V": -0.5}, "agreement": "The slab's 4 methods with dispersion agree on the sign, and span 0.05 eV, or 11% of r²SCAN+rVV10's value. RPBE, without dispersion, has the same sign as r²SCAN+rVV10.", "zero_point_term_to_add_eV": {"r²SCAN+rVV10": 0.0}}, {"quantity": "reaction energy before anything leaves", "definition": "The energy of the path's end less that of the reactants apart.", "eV": {"r²SCAN+rVV10": -2.38, "HSE06-D3(BJ)": -2.11, "rev-vdW-DF2": -1.92, "RPBE": -0.6, "ωB97M-V": -2.31}, "agreement": "The slab's 4 methods with dispersion agree on the sign, and span 0.46 eV, or 19% of r²SCAN+rVV10's value. RPBE, without dispersion, has the same sign as r²SCAN+rVV10.", "zero_point_term_to_add_eV": {"r²SCAN+rVV10": 0.06}}, {"quantity": "desorption energy of what leaves", "definition": "The energy of the products apart less that of the path's end. It includes the surface's relaxation afterwards, and no barrier to it was searched for.", "eV": {"r²SCAN+rVV10": 1.92, "HSE06-D3(BJ)": 1.63, "rev-vdW-DF2": 1.43, "RPBE": 0.24, "ωB97M-V": 1.81}, "agreement": "The slab's 4 methods with dispersion agree on the sign, and span 0.49 eV, or 26% of r²SCAN+rVV10's value. RPBE, without dispersion, has the same sign as r²SCAN+rVV10.", "zero_point_term_to_add_eV": {"r²SCAN+rVV10": -0.06}}, {"quantity": "energy of the deepest bound state that a separate search found", "definition": "From the reactants apart. The potential proposed it, and DFT relaxed it. The way into it wasn't calculated. In it the exchange is done, and the molecule that is to leave is still adsorbed. It has the bonds Ga29–F183 1.89, Ga45–Cl194 2.14, F183–Al193 1.78, F184–Al193 1.82, Al193–Cl195 2.09 and Al193–C196 1.92 Å.", "eV": {"r²SCAN+rVV10": -3.1, "HSE06-D3(BJ)": -2.93, "rev-vdW-DF2": -2.68, "RPBE": -1.68, "ωB97M-V": -3.04}, "agreement": "The slab's 4 methods with dispersion agree on the sign, and span 0.42 eV, or 14% of r²SCAN+rVV10's value. RPBE, without dispersion, has the same sign as r²SCAN+rVV10."}, {"quantity": "rise from that state", "definition": "The energy of the leaving gas and the surface after the step, less that state's. It is the leaving molecule's desorption (with any later settling of the surface), after the exchange, from the most strongly bound state that a separate search found. It matters only if the molecule reaches that state. The other values count from the path's own states.", "eV": {"r²SCAN+rVV10": 2.65, "HSE06-D3(BJ)": 2.45, "rev-vdW-DF2": 2.18, "RPBE": 1.33, "ωB97M-V": 2.54}, "agreement": "The slab's 4 methods with dispersion span 0.47 eV, or 18% of r²SCAN+rVV10's value."}], "rate_constants": {"about": "log₁₀ of rates in s⁻¹ over one saddle at one site, by harmonic transition-state theory. Each takes its method's energies, and r²SCAN+rVV10's quantum vibrations of the atoms that the zero-point terms cover, with those under 50 cm⁻¹ raised to that. The spread is that of the methods with dispersion. It isn't the whole error, since tunnelling, other paths, anharmonic motion and the other atoms' entropy are left out. None is given where a barrier is too low for the theory, or from a molecule that the method binds by under 3kT. They haven't been checked against measurements, and aren't rates of growth or etching.", "tables": [{"of": "From the adsorbed complex over the saddle. The molecule can desorb instead, so this doesn't rank gases by how readily they react. The products lie above this saddle, so the whole step can be far slower.", "rates": [{"celsius": 150, "log10_per_second": {"r²SCAN+rVV10": 0.0, "HSE06-D3(BJ)": 1.1, "rev-vdW-DF2": 2.4, "RPBE": 5.5, "ωB97M-V": 1.4}, "spread_in_decades": 2.4}, {"celsius": 250, "log10_per_second": {"r²SCAN+rVV10": 2.6, "HSE06-D3(BJ)": 3.4, "rev-vdW-DF2": 4.6, "RPBE": 7.1, "ωB97M-V": 3.7}, "spread_in_decades": 2.0}, {"celsius": 350, "log10_per_second": {"r²SCAN+rVV10": 4.3, "HSE06-D3(BJ)": 5.0, "rev-vdW-DF2": 6.0, "RPBE": 8.1, "ωB97M-V": 5.3}, "spread_in_decades": 1.7}]}, {"of": "Backwards from the path's end over the saddle. The molecule can desorb instead, so this doesn't rank gases by how readily they react.", "rates": [{"celsius": 150, "log10_per_second": {"r²SCAN+rVV10": 1.4, "HSE06-D3(BJ)": 3.0, "rev-vdW-DF2": 3.7, "RPBE": 7.6, "ωB97M-V": 2.2}, "spread_in_decades": 2.3}, {"celsius": 250, "log10_per_second": {"r²SCAN+rVV10": 3.7, "HSE06-D3(BJ)": 5.0, "rev-vdW-DF2": 5.6, "RPBE": 8.7, "ωB97M-V": 4.3}, "spread_in_decades": 1.9}, {"celsius": 350, "log10_per_second": {"r²SCAN+rVV10": 5.3, "HSE06-D3(BJ)": 6.3, "rev-vdW-DF2": 6.8, "RPBE": 9.5, "ωB97M-V": 5.8}, "spread_in_decades": 1.5}]}]}, "notes": ["Once the gas had left, the ligand moved to another atom, from Ga44 to Ga45.", "The bond Al193–F183 is already made at the path's start, so the reagent is chemically bound there, and any barrier to that bond's forming is unknown.", "The first search's path had its top at -1.37 eV from the reactants apart in r²SCAN+rVV10, and a saddle at which none of the step's bonds was clearly changing. So the search was repeated from another seed. That gave no path, so this record gives the first."], "states": {"about": "All of these are r²SCAN+rVV10's, unless a key names another method. An atom's number is its place in the cell, and a bonded neighbour is any atom within about 1.3 times the sum of the covalent radii, which at a saddle can be a mere contact. Energies count from the surface before the step, with any arriving gas far away. An imaginary wavenumber is from DFT's curvature along a direction that the optimiser's model gave, so its size is a lower limit. Stiff vibrations are the harmonic ones above 1300 cm⁻¹, of the atoms around the reacting bonds alone. A slab's gap and edges are those of the whole thin slab at its k-points, surface states and underside included, so they aren't the material's own. Where a molecule has no bound empty level, its LUMO is a state of its box. The dipole is the whole cell's, and is positive where its positive end is on top.", "in_order": [{"state": "the surface before the step", "is": "a minimum", "bonded_neighbours_Å": {"Ga44": "F173 1.83, F96 1.84, F172 1.84, F171 1.85, F175 1.85", "F183": "Ga45 1.74"}, "bader_charges_e": {"Ga44": 2.23, "F183": -0.72}, "gap_eV": {"r²SCAN+rVV10": 4.49, "HSE06-D3(BJ)": 6.03}, "band_edges_from_the_vacuum_eV": {"r²SCAN+rVV10": {"highest_filled": -10.25, "lowest_empty": -5.76}, "HSE06-D3(BJ)": {"highest_filled": -11.43, "lowest_empty": -5.4}}, "dipole_e_Å": 0.0}, {"state": "the arriving gas", "is": "a molecule of AlCH₃Cl₂", "lengths_Å": {"Al193–Cl194": 2.09}, "stiff_vibrations_per_cm": [1441, 1443, 3030, 3098, 3125], "bonded_neighbours_Å": {"Al193": "C196 1.92, Cl195 2.09, Cl194 2.09", "Cl194": "Al193 2.09"}, "bader_charges_e": {"Al193": 2.39, "Cl194": -0.83}, "homo_lumo_gap_eV": {"r²SCAN+rVV10": 6.51, "HSE06-D3(BJ)": 7.2}}, {"state": "the adsorbed complex", "is": "a minimum off the path, the lowest that was found with the gas whole, which may lie at another site", "energy_eV": -2.51, "lengths_Å": {"Al193–Cl194": 2.23, "Al193–F177": 1.77, "Cl194–Ga29": 2.4}, "stiff_vibrations_per_cm": [1444, 1447, 3029, 3107, 3113], "bonded_neighbours_Å": {"Ga29": "F77 1.87, F116 1.88, F135 1.88, F78 1.90, F97 1.92, Cl194 2.40", "F177": "Al193 1.77, Ga15 1.92", "Al193": "F177 1.77, C196 1.91, Cl194 2.23, Cl195 2.25", "Cl194": "Al193 2.23, Ga29 2.40"}, "bader_charges_e": {"Ga29": 2.18, "F177": -0.84, "Al193": 2.46, "Cl194": -0.71, "sum over the atoms from the gas": 0.34}, "gap_eV": {"r²SCAN+rVV10": 3.51, "HSE06-D3(BJ)": 4.54}, "dipole_e_Å": 0.83, "other_bonds_since_the_reactants": "Ga29–Cl194, Ga44–Cl195 and F177–Al193 formed"}, {"state": "the path's start", "is": "a minimum", "energy_eV": -2.27, "lengths_Å": {"Cl194–Ga44": 2.31, "Al193–F183": 1.8, "Al193–Cl194": 2.29}}, {"state": "the saddle", "is": "a saddle", "energy_eV": -1.37, "lengths_Å": {"Cl194–Ga44": 2.17, "Al193–F183": 1.75, "Al193–Cl194": 3.54}, "angles_deg": {"Al193–Cl194–Ga44": 117, "Cl194–Al193–F183": 59}, "imaginary_wavenumber_per_cm": 34, "stiff_vibrations_per_cm": [1442, 1445, 3019, 3089, 3144], "bonded_neighbours_Å": {"Ga44": "F172 1.90, F96 1.90, F171 1.92, F173 1.98, F175 1.99, Cl194 2.17", "F183": "Al193 1.75, Ga45 1.92", "Al193": "F183 1.75, C196 1.91, Cl195 2.07", "Cl194": "Ga44 2.17"}, "bader_charges_e": {"Ga44": 2.12, "F183": -0.85, "Al193": 2.43, "Cl194": -0.6}, "gap_eV": {"r²SCAN+rVV10": 2.93, "HSE06-D3(BJ)": 4.0}, "dipole_e_Å": 0.6}, {"state": "the path's end", "is": "a minimum", "energy_eV": -2.38, "lengths_Å": {"Cl194–Ga44": 2.17, "Al193–F183": 1.77, "Al193–Cl194": 4.83}, "stiff_vibrations_per_cm": [1444, 1449, 3029, 3104, 3115], "bonded_neighbours_Å": {"Ga44": "F172 1.90, F96 1.90, F171 1.92, F173 1.99, F175 1.99, Cl194 2.17", "F183": "Al193 1.77, Ga45 2.01", "Al193": "F183 1.77, F181 1.80, C196 1.91, Cl195 2.22", "Cl194": "Ga44 2.17"}, "bader_charges_e": {"Ga44": 2.11, "F183": -0.84, "Al193": 2.5, "Cl194": -0.59}, "gap_eV": {"r²SCAN+rVV10": 2.91, "HSE06-D3(BJ)": 3.96}, "dipole_e_Å": 0.86, "other_bonds_since_the_reactants": "Ga47–Cl195 and F181–Al193 formed"}, {"state": "the surface after the step", "is": "a minimum", "lengths_Å": {"Cl194–Ga44": 3.87}, "bonded_neighbours_Å": {"Ga44": "F173 1.83, F96 1.84, F172 1.84, F171 1.84, F175 1.85", "Cl194": "Ga45 2.13"}, "bader_charges_e": {"Ga44": 2.22, "Cl194": -0.56}, "gap_eV": {"r²SCAN+rVV10": 3.33, "HSE06-D3(BJ)": 4.38}, "band_edges_from_the_vacuum_eV": {"r²SCAN+rVV10": {"highest_filled": -9.01, "lowest_empty": -5.69}, "HSE06-D3(BJ)": {"highest_filled": -9.7, "lowest_empty": -5.32}}, "dipole_e_Å": 0.09, "other_bonds_since_the_reactants": "Ga45–Cl194 formed"}, {"state": "the leaving gas", "is": "a molecule of AlCH₃ClF", "lengths_Å": {"Al193–F183": 1.64}, "stiff_vibrations_per_cm": [1444, 1445, 3029, 3099, 3123], "bonded_neighbours_Å": {"F183": "Al193 1.64", "Al193": "F183 1.64, C196 1.92, Cl195 2.09"}, "bader_charges_e": {"F183": -0.89, "Al193": 2.44}, "homo_lumo_gap_eV": {"r²SCAN+rVV10": 6.9, "HSE06-D3(BJ)": 7.41}}]}, "structures": {"about": "Positions in Å of the reacting groups and the atoms that hold them, with the vacuum along +z. The minima and saddles are r²SCAN+rVV10's. The slab is periodic in its plane, so two bonded atoms may be printed a cell apart.", "the path's start": "Ga44 1.23 7.73 14.97; Ga45 1.00 4.15 14.97; Ga47 0.68 0.68 14.66; F96 -0.55 7.27 15.33; F171 3.01 8.09 14.45; F172 0.91 9.54 15.34; F173 0.72 8.06 13.14; F175 1.53 5.88 14.49; F181 3.88 1.25 16.70; F183 0.69 4.64 16.74; Al193 1.49 5.40 18.15; Cl194 1.77 7.47 17.20; Cl195 -0.03 5.62 19.57; C196 3.21 4.58 18.47; H197 4.01 5.10 17.94; H198 3.46 4.61 19.53; H199 3.22 3.53 18.17", "the saddle": "Ga44 1.26 7.71 15.08; Ga45 1.03 4.13 14.96; Ga47 0.68 0.65 14.63; F96 -0.58 7.27 15.30; F171 3.02 8.10 14.43; F172 0.89 9.56 15.34; F173 0.75 8.02 13.19; F175 1.51 5.83 14.48; F181 3.84 1.34 16.67; F183 1.00 4.37 16.86; Al193 2.16 3.91 18.09; Cl194 1.77 7.30 17.15; Cl195 1.15 2.61 19.34; C196 3.96 4.54 18.23; H197 4.11 5.53 17.80; H198 4.23 4.58 19.29; H199 4.65 3.82 17.77", "the path's end": "Ga44 1.24 7.64 15.09; Ga45 1.05 4.07 15.04; Ga47 0.68 0.53 14.85; F96 -0.62 7.31 15.31; F171 3.01 8.05 14.44; F172 0.94 9.49 15.38; F173 0.75 7.98 13.20; F175 1.43 5.76 14.47; F181 3.77 1.65 16.61; F183 1.43 3.56 16.95; Al193 2.38 2.22 17.59; Cl194 1.74 6.98 17.09; Cl195 1.18 0.40 17.18; C196 2.93 2.57 19.39; H197 2.09 2.86 20.01; H198 3.40 1.69 19.84; H199 3.66 3.38 19.42", "the deeper bound state": "Ga29 -2.08 11.27 14.88; Ga44 1.16 7.76 14.65; Ga45 0.97 4.24 15.14; F96 -0.47 7.34 15.36; F171 2.96 8.12 14.46; F172 1.01 9.47 15.40; F173 0.60 8.21 12.97; F175 1.56 5.97 14.44; F183 -1.43 10.93 16.62; F184 1.08 11.70 16.74; Al193 -0.26 11.34 17.90; Cl194 0.59 4.91 17.14; Cl195 -0.78 13.23 18.63; C196 0.17 9.79 18.94; H197 1.18 9.84 19.35; H198 -0.52 9.68 19.79; H199 0.10 8.87 18.35"}, "notes_on_the_results": {"doubts": ["At the saddle none of the step's own bonds is clearly forming or breaking: each is either well beyond a bond's length or little changed by the unstable mode, in which Cl195 moves most. So it's either a very loose saddle or that of another motion on the way, such as a group's turning. Values that rest on it are this path's, and a better path may lie lower.", "DFT also converged a saddle 0.24 eV lower, on a proposed path that the kept run didn't follow. That may belong to only a part of the step or lead to a poorer product, or the barrier may be that much lower."]}, "run_times": ["search for a molecule's low forms with the learned potential OrbMol-v2, 2 runs (7 atoms): 12 to 16 s each on 8 vCPUs (AMD EPYC).", "search for the step's paths with the learned potential PET-MAD and D3(BJ), 2 runs (199 atoms): 4,535 to 10,187 s each on 16 vCPUs (AMD EPYC, Intel Xeon).", "r²SCAN+rVV10 relaxation, with the learned potential PET-MAD choosing the steps, 16 runs (192 to 199 atoms): 59 to 506 s each on 16 vCPUs (AMD EPYC, AMD EPYC 9755, Intel Xeon, Intel Xeon 6975P-C).", "r²SCAN+rVV10 single point, with a search for lower electronic states, 19 runs (192 to 199 atoms): 102 to 497 s each on 16 vCPUs (AMD EPYC, AMD EPYC 9755, Intel Xeon, Intel Xeon 6975P-C, Intel Xeon Platinum 8488C).", "r²SCAN+rVV10 relaxation of a molecule in the DFT code, with the learned potential PET-MAD choosing the steps, 4 runs (7 atoms): 19 to 36 s each on 8 vCPUs (AMD EPYC, AMD EPYC 9755).", "r²SCAN+rVV10 single point of a molecule in the DFT code, with a search for lower electronic states, 6 runs (7 atoms): 25 to 82 s each on 8 vCPUs (AMD EPYC, AMD EPYC 9755).", "r²SCAN+rVV10 search for saddles and their ends in the DFT code, with the learned potential PET-MAD choosing the steps, 2 runs (199 atoms): 3,126 to 28,758 s each on 16 vCPUs (Intel Xeon, Intel Xeon 6975P-C).", "rev-vdW-DF2 single point of a molecule in the DFT code, with a search for lower electronic states, 5 runs (7 atoms): 21 to 67 s each on 8 vCPUs (AMD EPYC, AMD EPYC 9755).", "RPBE single point of a molecule in the DFT code, with a search for lower electronic states, 5 runs (7 atoms): 11 to 33 s each on 8 vCPUs (AMD EPYC, AMD EPYC 9755).", "HSE06-D3(BJ) single point of a molecule in the DFT code, with a search for lower electronic states, 5 runs (7 atoms): 29 to 79 s each on 8 vCPUs (AMD EPYC, AMD EPYC 9755).", "ωB97M-V single point of a molecule in the DFT code, with a search for lower electronic states, 3 runs (7 atoms): 51 to 84 s each on 8 vCPUs (AMD EPYC, AMD EPYC 9755).", "rev-vdW-DF2 single point, with a search for lower electronic states, 6 runs (192 to 199 atoms): 66 to 177 s each on 16 vCPUs (AMD EPYC, Intel Xeon 6975P-C).", "RPBE single point, with a search for lower electronic states, 6 runs (192 to 199 atoms): 50 to 164 s each on 16 vCPUs (AMD EPYC, AMD EPYC 9755, Intel Xeon 6975P-C).", "HSE06-D3(BJ) single point, with a search for lower electronic states, 3 runs (192 atoms): 19 to 21 s each on one H200.", "ωB97M-V single point, with a search for lower electronic states, 3 runs (192 atoms): 53 to 58 s each on one H200.", "rev-vdW-DF2 single points on 4 structures in the DFT code, with a search for lower electronic states (199 atoms): 421 s on 16 vCPUs (AMD EPYC).", "RPBE single points on 4 structures in the DFT code, with a search for lower electronic states (199 atoms): 809 s on 16 vCPUs (Intel Xeon).", "HSE06-D3(BJ) single points on 4 structures in the DFT code, with a search for lower electronic states (199 atoms): 110 s on one H100.", "ωB97M-V single points on 4 structures in the DFT code, with a search for lower electronic states (199 atoms): 237 s on one H100.", "r²SCAN+rVV10 force constants by finite differences in the DFT code, 8 runs (192 to 199 atoms): 720 to 4,106 s each on 16 vCPUs (AMD EPYC, Intel Xeon, Intel Xeon 6975P-C).", "r²SCAN+rVV10 force constants by finite differences in the DFT code, 3 runs (7 atoms): 154 to 275 s each on 8 vCPUs (AMD EPYC, AMD EPYC 9755).", "search for the lowest product with the learned potential PET-MAD and D3(BJ) (199 atoms): 361 s on 16 vCPUs (Intel Xeon).", "HSE06-D3(BJ) single point, with a search for lower electronic states, 3 runs (192 to 199 atoms): 24 to 34 s each on one H100.", "ωB97M-V single point, with a search for lower electronic states, 3 runs (192 to 199 atoms): 58 to 72 s each on one H100.", "search for bound states with the learned potential PET-MAD and D3(BJ) (199 atoms): 553 s on 16 vCPUs (AMD EPYC).", "search for low forms with the learned potential PET-MAD and D3(BJ) (192 atoms): 2,413 s on 16 vCPUs (AMD EPYC).", "r²SCAN+rVV10 relaxation of a molecule in the DFT code, with the learned potential OrbMol-v2 choosing the steps, 2 runs (7 atoms): 20 to 31 s each on 16 vCPUs (AMD EPYC).", "a run of the DFT code that needed more memory, 2 runs (7 atoms): 47 to 75 s each on 8 vCPUs (AMD EPYC).", "ωB97M-V single point of a molecule in the DFT code, with a search for lower electronic states, 2 runs (7 atoms): 16 to 18 s each on one H200."]}